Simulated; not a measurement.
{"formula": "Y4Pt3Zn", "space_group": "Pmm2", "property": "electric field gradients and quadrupole couplings", "method": {"name": "r²SCAN", "program": "dft", "known_error": "These runs use's own PAW data, which differ from the ground state's."}, "notes": ["The gradients are for atoms at rest. Vzz is the tensor's principal value of largest size. A coupling is the size of eQVzz/h, for the isotope's tabulated quadrupole moment Q (Stone, IAEA, INDC(NDS)-0833, 2021). A site's number counts its element's sites in the structure's order.", "Spin–orbit coupling is left out, which can move the gradients at and beside Pt. In our tests it moved some heavy elements' by next to nothing, and Bi's in Bi₂Se₃ by over half."], "caution": "Some of these results are doubtful; see the notes after them.", "structure": {"cell": {"a": 3.796, "b": 4.451, "c": 10.613}, "sites": [["Y", "1a", 0, 0, 0], ["Y", "1b", 0, 0.5, 0.2865], ["Y", "1c", 0.5, 0, 0.5027], ["Y", "1d", 0.5, 0.5, 0.7721], ["Pt", "1a", 0, 0, 0.7283], ["Pt", "1b", 0, 0.5, 0.5532], ["Pt", "1c", 0.5, 0, 0.2147], ["Zn", "1d", 0.5, 0.5, 0.0662]], "relaxed_in": "r²SCAN", "starting_structure": "a calculated one from the Alexandria database"}, "values": {"sites": {"Y1": {"Vzz_1e21_V_per_m2": -3.59, "asymmetry": 0.37}, "Y2": {"Vzz_1e21_V_per_m2": -1.56, "asymmetry": 0.92}, "Y3": {"Vzz_1e21_V_per_m2": 1.25, "asymmetry": 0.26}, "Y4": {"Vzz_1e21_V_per_m2": 3.23, "asymmetry": 0.03}, "Pt1": {"Vzz_1e21_V_per_m2": -12.5, "asymmetry": 0.9, "Vzz_axis": "along b"}, "Pt2": {"Vzz_1e21_V_per_m2": -15.6, "asymmetry": 0.61, "Vzz_axis": "along b"}, "Pt3": {"Vzz_1e21_V_per_m2": 21.6, "asymmetry": 0.55, "Vzz_axis": "along a"}, "Zn": {"Vzz_1e21_V_per_m2": 5.08, "asymmetry": 0.47, "isotope": "67Zn", "quadrupole_coupling_size_MHz": 15.0, "highest_NQR_line_MHz": 4.32}}}, "ground_state": {"method": "r²SCAN", "program": "dft", "energy_above_hull_meV_per_atom": 0, "magnetic_order": "none"}, "notes_on_the_results": {"notes": ["By Löwdin's projections in the DFT code, Pt1's d orbitals hold 9.07 electrons, and dxy + dx²−y² − (dxz + dyz)/2 − dz² is +0.02, with z along the axis of Vzz; Pt2's d orbitals hold 9.07 electrons, and dxy + dx²−y² − (dxz + dyz)/2 − dz² is +0.02, with z along the axis of Vzz; Pt3's d orbitals hold 9.08 electrons, and dxy + dx²−y² − (dxz + dyz)/2 − dz² is −0.04, with z along the axis of Vzz. These counts move charge from anions to cations, so they compare only between sites with like neighbours, and to about 0.03 electron. A positive imbalance makes Vzz more positive, but uneven p orbitals, which aren't counted, often outweigh it.", "The gradient at Pt1, Pt2 and Pt3 is what is left of large parts that cancel.", "At Y1, Y2, Y3, Y4 and Zn, a coarser mesh of k-points may change the gradient by up to a quarter, or by 0.04 × 10²¹ V/m² where it is small.", "We haven't compared a gradient at Pt1, Pt2 and Pt3 with measurement, so the known error doesn't cover it.", "Where the asymmetry is near 1, Vzz's sign and axis say little."]}, "run_times": {"this_property": ["r²SCAN single point with electric field gradients (8 atoms, 2,244 k-points): 3.1 min on 4 vCPUs (Intel Xeon).", "r²SCAN single point with electric field gradients on a coarser k-mesh as a check (8 atoms, 1,080 k-points): 2.0 min on 4 vCPUs (Intel Xeon).", "r²SCAN single point (8 atoms, 504 k-points): 53 s on 4 vCPUs (AMD EPYC).", "Together these used 24 vCPU-minutes."]}}